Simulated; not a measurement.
{"formula": "Ba2TbNbO6", "space_group": "I4/m", "property": "relaxed structure and ground state", "method": {"name": "PBE0", "program": "our DFT code", "in_general": "The crystal is relaxed with density functional theory in our DFT code, a plane-wave PAW code, using PBE0, a hybrid functional with a quarter of exact exchange, with spin. DFT starts from a learned potential's guess (PET-MAD or PET-OMat) where that lies near the starting structure, and from the starting structure too where the guess goes far. A few collinear magnetic orders are tried wherever a moment survives, and the relaxation keeps the starting symmetry unless such an order lowers it. All this is at 0 K, for perfectly ordered crystals, without zero-point energy, spin–orbit coupling, a Hubbard U or long-range dispersion forces. Here r²SCAN relaxes each crystal first and searches its magnetic orders. PBE0 then relaxes it again on a coarser k-mesh, and its energy is corrected to the usual mesh by the change that r²SCAN shows between the two. In HSE06, where we tested it, that leaves an error of about 2 meV per atom in an insulator, and up to 20 in a metal. Where both functionals give a crystal no moments and a gap of over 0.15 eV, and r²SCAN shows that the coarser mesh displaces its structure, that is corrected in the same way.", "caveats": ["Holding 4f in the core can leave false steps in formation energy against La and Lu, which keep it in the valence. We haven't measured them in PBE0. A frozen 4f shell overstates the lanthanides' contraction. In our r²SCAN tests against measured cells, insulators' volumes were typically 2% too large with Pr or Nd and 1 to 2% too small with Dy to Tm, against 0.5% too large with Y, La or Lu.", "Tb's filled 4f level can really lie above the anions' bands, and narrow the gap greatly. Tb₂O₃'s measured optical gap is 3.8 eV (quoted by Gillen et al., arXiv:1208.0503), while in our test HSE06 gave 5.1 with that shell frozen.", "Our PAW files hold the 4f electrons of Tb in the core, as those of a trivalent ion, so its 4f moments and levels are left out unless a method treats that shell by name."]}, "notes": ["Tb is calculated as trivalent, with its 4f electrons held in the core, so their moment and levels are left out. Its PAW file is pslibrary's, regenerated by Quantum ESPRESSO 7.5's atomic code with an added f projector that was set by agreement with VASP."], "structure": {"cell": {"a": 5.961, "c": 8.497}, "sites": [["Ba", "4d", 0, 0.5, 0.25], ["Tb", "2a", 0, 0, 0], ["Nb", "2b", 0, 0, 0.5], ["O", "4e", 0, 0, 0.2657], ["O", "8h", 0.2345, 0.2979, 0]], "relaxed_in": "PBE0", "starting_structure": "a measured one from the Crystallography Open Database", "before_relaxation": {"space_group": "I4/m", "cell": {"a": 5.984, "c": 8.482}, "sites": [["Ba", "4d", 0, 0.5, 0.25], ["Tb", "2a", 0, 0, 0], ["Nb", "2b", 0, 0, 0.5], ["O", "4e", 0, 0, 0.271], ["O", "8h", 0.242, 0.292, 0]]}}, "values": {"volume_Å3_per_atom": 15.1, "density_g_per_cm3": 6.85, "band_gap_eV": 5.41, "least_direct_gap_eV": 5.41, "magnetic_order_without_4f_moments": "none"}, "measured": ["Measured at an unlisted temperature: a = 5.984 Å and c = 8.482 Å (Fu and IJdo, Journal of Solid State Chemistry 179, 1022, 2006; COD 1528501). The relaxed volume is 0.6% smaller. In the measured cell, the relaxed fractional coordinates put every atom within 0.06 Å of its measured place."], "notes_on_the_results": {"notes": ["Relaxed Ba₂TbNbO₆: space group I4/m, 10 atoms in the primitive cell, 15.10 Å³ per atom, 6.85 g/cm³", "Neighbours: Ba has 12 O (4 at 2.81, 4 at 2.98 and 4 at 3.19 Å) [BaO₁₂ cuboctahedron]. Tb has 6 O at 2.26 Å [TbO₆ octahedron]. Nb has 6 O at 1.99 Å [NbO₆ octahedron]. O1 has 1 Nb at 1.99 Å, 1 Tb at 2.26 Å and 4 Ba at 2.98 Å. O2 has 1 Nb at 1.99 Å, 1 Tb at 2.26 Å and 4 Ba (2 at 2.81 and 2 at 3.19 Å). The shortest Ba–Tb distance is 3.66 Å and Ba–Nb 3.66 Å.", "Formation energy: −3.229 eV per atom, from bcc Ba (space group Im-3m), hcp Tb (space group P6_3/mmc), bcc Nb (space group Im-3m) and O₂ molecules.", "Holding 4f in the core can leave false steps in formation energy against La and Lu, which keep it in the valence. We haven't measured them in PBE0. A frozen 4f shell overstates the lanthanides' contraction. In our r²SCAN tests against measured cells, insulators' volumes were typically 2% too large with Pr or Nd and 1 to 2% too small with Dy to Tm, against 0.5% too large with Y, La or Lu. Tb's filled 4f level can really lie above the anions' bands, and narrow the gap greatly. Tb₂O₃'s measured optical gap is 3.8 eV (quoted by Gillen et al., arXiv:1208.0503), while in our test HSE06 gave 5.1 with that shell frozen.", "Magnetism: no moments. Tb's 4f moment is left out, since its 4f electrons are held in the core.", "r²SCAN had relaxed the crystal to 15.20 Å³ per atom.", "Band gap (PBE0): 5.41 eV, direct, at the zone-boundary point k = (0.5, 0.5, 0). The valence bands are as high at the zone-boundary point k = (0, 0, 1), to within 0.01 eV. On this structure r²SCAN's gap is 3.65 eV, and its least direct gap is 3.66 eV. Here k is in the reciprocal axes of the conventional cell."]}, "run_times": {"this_calculation": ["Our DFT code, r²SCAN single point, 4 runs (10 atoms): from 3 s (3×3×3 k-mesh) to 12 s (4×4×4 k-mesh, spin-polarised) on 4 vCPUs (AMD EPYC), summing to 33 s.", "Our DFT code, r²SCAN relaxation (10 atoms, 4×4×4 k-mesh, 6 steps): 19 s on 4 vCPUs (AMD EPYC).", "Our DFT code, PBE0 relaxation (10 atoms, 3×3×3 k-mesh, 4 steps): 35 s on 16 vCPUs (AMD EPYC).", "Our DFT code, r²SCAN single point with band energies, 2 runs (10 atoms, 4×4×4 k-mesh): 7 s (bands at 35 k-points) and 10 s (bands at 77 k-points) on 4 vCPUs (AMD EPYC).", "Our DFT code, PBE0 single point with band energies (10 atoms, 4×4×4 k-mesh, bands at 2 k-points): 29 s on 16 vCPUs (AMD EPYC).", "Together these used 22 vCPU-minutes."]}}